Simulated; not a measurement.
{"formula": "LiMoP2O7", "space_group": "P2_1", "property": "refractive index and optical absorption", "method": {"name": "r²SCAN+U by independent particles, moved to HSE06's gap, without excitons, local fields, phonons or spin–orbit coupling", "program": "dft", "known_error": "We have no test on magnets, and in our tests on 54 other crystals with direct gaps over 1.2 eV, it missed the refractive index measured below the gap by 3% on average."}, "notes": ["In a magnet one shift for all transitions is crude, and those within an ion's own shell, which colour many such crystals, are missing.", "The onsets share the error of HSE06's gap. In our one test on a magnet of a 4d or 5d metal HSE06's gap was about 2 eV wider than the measured one, and in 44 magnetic insulators of 3d metals it missed by 0.7 eV on average.", "Coordinates of k are in the reciprocal axes of the conventional cell.", "The remaining notes are on the crystal's structure and ground state.", "The gap in r²SCAN+U may be too narrow, but a U on Mo or W can also open a gap in a crystal that is really a metal.", "r²SCAN+U can choose the wrong magnetic order, or give one to a crystal that really has none."], "caution": "Some of these results are doubtful; see the notes after them.", "values": {"refractive_index_at_long_wavelengths": 1.69, "electronic_permittivity": 2.86, "refractive_index_at_589_nm": 1.71, "refractive_index_at_589_nm_by_polarisation": {"at 40° from c": 1.7, "at 21° from a": 1.72, "along b": 1.72}, "birefringence_at_long_wavelengths": 0.026, "birefringence_at_589_nm": 0.028, "abbe_number": 48, "onset_of_direct_absorption_at_1_per_μm_eV": 4.51, "onset_above_band_gap_eV": 0.65, "onset_of_direct_absorption_at_10_per_μm_eV": 6.4, "direct_absorption_at_589_nm_per_μm": 0, "efficiency_of_an_ideal_solar_cell_0.5_μm_thick_by_direct_absorption_percent": 0.0}, "structure": {"cell": {"a": 4.908, "b": 8.441, "c": 7.082, "beta": 109.04}, "sites": [["Li", "2a", 0.1858, 0, 0.1679], ["Mo", "2a", 0.2105, 0.6446, 0.225], ["P", "2a", 0.2074, 0.9315, 0.5795], ["P", "2a", 0.406, 0.3229, 0.034], ["O", "2a", 0.0582, 0.4617, 0.3636], ["O", "2a", 0.1388, 0.8487, 0.379], ["O", "2a", 0.2099, 0.1784, 0.9943], ["O", "2a", 0.237, 0.4773, 0.0093], ["O", "2a", 0.3808, 0.0811, 0.5831], ["O", "2a", 0.391, 0.826, 0.0883], ["O", "2a", 0.4054, 0.8046, 0.7361]], "relaxed_in": "r²SCAN+U (U = 2.7 eV on Mo)", "starting_structure": "a measured one from the Crystallography Open Database"}, "ground_state": {"method": "r²SCAN+U", "program": "dft", "energy_above_hull_meV_per_atom": 0, "magnetic_order": "ferromagnetic", "kind_of_order_is_decided_in_this_method": false}, "notes_on_the_results": {"notes": ["Every transition is moved up by 0.10 eV, which makes the least direct gap 4.40 eV, as in HSE06. The band gap in HSE06 is 3.86 eV, and without a phonon or the flip of a spin nothing is absorbed between the two.", "The transition across r²SCAN+U's least direct gap, at a point near k = (0.32, 0.01, 0.22), is weak: its Kane energy 2|p|²/m is 0.06 eV, as a mean over polarisations. The first transition at that point whose mean Kane energy is 1 eV or more lies 2.68 eV higher.", "Some polarisation reaches 1 per μm at 4.44 eV, and at 5.01 eV all of them do, a spread of 0.57 eV. The first polarisation lies at 29° from c and the last at 50° from c, 79° apart.", "Up to 11 eV, the mean ε₂, smoothed, has peaks of 0.26 at 5.1 eV and 2.2 at 8.3 eV.", "HSE06 can hold up moments and open a false gap in a compound of a 4d or 5d metal that is really a metal, as many ruthenates and molybdates are.", "The remaining notes are on the crystal's structure and ground state.", "The magnetic order is undecided, since the lowest states are too close to rank with confidence.", "The gap depends on the order: in r²SCAN+U and on the same k-points, another state, with opposed spins and no net moment, has a gap that is 0.19 eV wider."]}, "run_times": {"this_property": ["HSE06 single point with band energies (22 atoms, 24 k-points, bands at 7 k-points, spin-polarised): 91 s on 16 vCPUs (AMD EPYC).", "PBEsol+U single point (22 atoms, 12 k-points, spin-polarised): 14 s on 4 vCPUs (AMD EPYC).", "HSE06 single point (22 atoms, 24 k-points, spin-polarised): 1.9 min on 16 vCPUs (AMD EPYC).", "r²SCAN+U single point with independent-particle optics, 2 runs (22 atoms, 144 k-points, spin-polarised): 61 s (1 k-point for the optics, 47 empty bands) and 16 min (72 empty bands) on 16 vCPUs (AMD EPYC).", "Together these used 5.5 vCPU-hours."]}}